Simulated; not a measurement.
{"formula": "NaY3SiS7", "space_group": "P6_3", "property": "Pockels effect", "method": {"name": "r²SCAN perturbation theory for χ⁽²⁾, the Raman tensors, the Born charges and the vibrations at Γ, in a clamped cell at 0 K and at low optical frequency", "program": "The DFT code, with our own scripts for combining those by Veithen, Gonze and Ghosez's formula", "known_error": "In our tests on ten bulk crystals with gaps over 1.5 eV in r²SCAN, a main entry was typically 16% from the measured one and 0.6 to 1.3 times it, but three or four times off against films of AlN and GaN, and other entries were rougher."}, "notes": ["r is in Voigt's notation, with x along a and z along c. Symmetry gives the entries that aren't listed, and all change sign in the inverted crystal.", "Each largest value is over all polarisations of the light and directions of the field. The field's sense, which isn't given, is the one that makes r positive, and its parts' signs follow that.", "A field E changes the refractive index n by −n³rE/2.", "The remaining notes are on the crystal's structure and ground state.", "The gap in r²SCAN is typically 20 to 30% too narrow, by our tests."], "values": {"largest_r_pm_per_V": 2.03, "largest_n3r_pm_per_V": 31.5, "largest_n3r_over_the_permittivity_along_the_field_pm_per_V": 1.7, "of_the_largest_r": {"light_polarised": "at θ = 90° from z, at any φ", "field": "along c", "electrons_part_pm_per_V": 0.05, "ions_part_pm_per_V": 1.99, "clamped_permittivity_along_the_field": 18.6, "vibrations_that_give_most": [{"frequency_cm-1": 126, "part_pm_per_V": 1.45, "kinetic_energy": "58% on S, 22% on Na and 18% on Y"}, {"frequency_cm-1": 60, "part_pm_per_V": 0.49, "kinetic_energy": "75% on Y and 24% on S"}]}, "r_pm_per_V": {"r13": 2.03, "r33": -1.52, "r51": 0.38, "r41": -0.17}, "electrons_parts_pm_per_V": {"r13": 0.05, "r33": -0.54, "r51": 0.05, "r41": 0.0}, "ions_parts_pm_per_V": {"r13": 1.99, "r33": -0.98, "r51": 0.33, "r41": -0.17}, "refractive_indices_for_light_polarised": {"across c": 2.494, "along c": 2.525}}, "structure": {"cell": {"a": 9.945, "c": 5.742}, "sites": [["Na", "2a", 0, 0, 0], ["Y", "6c", 0.1315, 0.3623, 0.2849], ["Si", "2b", "1/3", "2/3", 0.8727], ["S", "2b", "1/3", "2/3", 0.5055], ["S", "6c", 0.0971, 0.2612, 0.7472], ["S", "6c", 0.1087, 0.5853, 0.0223]], "relaxed_in": "r²SCAN", "starting_structure": "a measured one from the Crystallography Open Database"}, "ground_state": {"method": "r²SCAN", "program": "dft", "energy_above_hull_meV_per_atom": 60, "magnetic_order": "none"}, "notes_on_the_results": {"notes": ["The electrons' response keeps r²SCAN's own gap, which is about 2.6 eV on its k-mesh, though a mesh can miss the band edges. The cell is clamped, as above its acoustic resonances, so the part that a piezoelectric strain adds is left out.", "The product n³r is largest for about the same light and field as r.", "The ratio of n³r to the clamped permittivity along the field is largest for about the same light and field as r."]}, "run_times": {"this_property": ["r²SCAN DFPT Raman tensors and χ⁽²⁾ with their ground state (24 atoms, 36 k-points, further k-points of its own for the field's response): 3.2 min on 16 vCPUs (Intel Xeon).", "r²SCAN DFPT Γ-point phonons, permittivity and Born charges with their ground state (24 atoms, 45 k-points, further k-points of its own for the field's response): 90 s on 16 vCPUs (AMD EPYC).", "Together these used 76 vCPU-minutes."]}}